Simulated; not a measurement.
{"formula": "Ir2MnGa", "space_group": "Fm-3m", "property": "surface energy and work function", "of": {"face": "(1 1 1)", "terminations": ["Ga, with Ir at 0.86 Å beneath it as cut", "Ir, with Mn at 0.89 Å beneath it as cut"]}, "method": {"name": "r²SCAN on a slab", "program": "dft", "known_error": "In our r²SCAN tests on four faces of Fe and Ni, work functions were 0.25 to 1.0 eV too low, and Fe's mean surface energy matched measurement; other magnets' are untested."}, "notes": ["Those differ slightly, which adds to the error of any difference between the runs, and can by itself fail a check.", "The slab was started in the crystal's magnetic order, and no other was tried at the face.", "The surface stress is rough: in our test on one face of a metal, it went from 0.8 to 1.9 N/m with the mesh and the thickness.", "The moments are sizes, for each element's outermost atoms, however deep those lie. Each is within a sphere whose radius is about 0.4 of its atom's shortest bond, so a change in that bond at the face changes the value by that alone.", "The cut breaks 25.3 Ir–Ga (2.62 to 2.64 Å), 18.9 Ir–Ir (3.01 Å), 18.9 Mn–Ga (3.03 Å) and 12.6 Ir–Mn (2.61 Å) bonds per nm², for the two new faces together.", "The slab's two sides differ, so its energy and stress are their means, and any pair of numbers is in the order of the terminations.", "The slab is bare and stoichiometric. A learned potential (PET-OMat) chose its cut and starting positions, from which r²SCAN relaxed it, with its middle held. A reconstruction may have been missed, and no other thickness was tried.", "The values leave out spin–orbit coupling.", "The remaining notes are on the crystal's structure and ground state.", "r²SCAN can give a metal moments that are too large, or that the real one lacks, and can choose the wrong order."], "caution": "The crystal's structure or ground state is in some doubt; see the notes after the results.", "structure": {"cell": {"a": 6.053}, "sites": [["Ir", "8c", 0.25, 0.25, 0.25], ["Mn", "4a", 0, 0, 0], ["Ga", "4b", 0.5, 0.5, 0.5]], "relaxed_in": "r²SCAN", "starting_structure": "a calculated one from the Materials Cloud three-dimensional crystals database, as copied in the data set Massive Atomic Diversity", "slab": {"atoms": 16, "thickness_A": 14.0, "surface_cell": {"a": 4.28, "b": 4.28, "gamma": 120.0}}}, "values": {"mean_surface_energy_J_per_m2": 2.48, "work_function_eV": [4.79, 5.0], "mean_tensile_surface_stress_averaged_over_directions_N_per_m": 2.4, "outer_atoms_move_out_from_slab_middle_A": [{"Ga": -0.14}, {"Ir": -0.29}], "moment_within_spheres_of_topmost_atoms_μB": [{"Mn": 3.48}, {"Mn": 3.65}], "their_moment_within_spheres_in_the_crystal_μB": [{"Mn": 3.78}, {"Mn": 3.78}]}, "ground_state": {"method": "r²SCAN", "program": "dft", "energy_above_hull_meV_per_atom": 0, "magnetic_order": "antiferromagnetic"}, "notes_on_the_results": {"notes": ["Another cut of this face gives 2.48 J/m².", "The remaining notes are on the crystal's structure and ground state.", "In its magnetic order, a distortion shifts atoms by up to 0.01 Å, which is averaged out in the structure that is given."]}, "run_times": {"this_property": ["The learned potential PET-OMat, first guess at the structure, which DFT may not use (8 atoms): 9 s on 4 vCPUs (AMD EPYC).", "The learned potential PET-OMat, screening and relaxations of candidate slabs, 3 runs (at most 96 atoms): from 22 s (1 face) to 1.8 min (8 faces) on 16 vCPUs, summing to 2.5 min.", "r²SCAN relaxation in a fixed cell, 5 runs (spin-polarised, cell with vacuum, 5 steps): from 30 s (16 atoms, 81 k-points) to 2.6 min (32 atoms, 45 k-points) on 16 vCPUs (AMD EPYC), summing to 8.9 min.", "r²SCAN single point, 7 runs (spin-polarised): from 19 s (8 atoms, 1,690 k-points) to 3.3 min (32 atoms, 104 k-points, cell with vacuum) on 16 vCPUs (AMD EPYC), summing to 11 min.", "r²SCAN single point, 2 runs (spin-polarised, cell with vacuum): 69 s (16 atoms, 169 k-points) and 8.3 min (32 atoms, 91 k-points) on 16 vCPUs (AMD EPYC).", "Together these used 8.5 vCPU-hours.", "These runs were for 5 cuts of its faces together."]}}